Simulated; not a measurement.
{"property": "migration barrier of a dopant or an impurity", "host": "HfSiO4", "host_structure": "zircon-type", "guest": "Cl", "defect": "interstitial Cl", "charge": 1, "unpaired_electrons": 0, "choice_of_charge": "A rough first look in r²SCAN tried the charges +1 and −1. This one was taken as the lowest of those over part of the gap. It needn't be the stable one at a given Fermi level.", "definition": "The highest point of the lowest path that was found on which the guest can travel without end in at least one direction, counted from the defect's lowest form (a form is a relaxed local minimum), at a fixed charge and spin. As for diffusion in equilibrium, the path needn't pass through that form, though a guest that starts there has to get out of it first. The guest may take a host atom's site while that atom stays beside it (within 3.3 Å for the lowest form, unless the path has a lower one, and about 4.7 Å on the way, or 0.3 Å more in the larger cell). It leaves out the energy to form the defect, and any trapping at others.", "method": "Plane-wave PAW DFT in our DFT code, on the host's r²SCAN lattice, with the supercell fixed and all atoms free. Forms were relaxed from many starts and joined by climbing-image elastic bands, in r²SCAN at 420 eV, in 96 sites with one mean-value k-point. The search then went on from its low forms and hops in 324 sites with the Γ point. In all it took 90 relaxations and 52 bands in r²SCAN. r²SCAN's barrier is from single points on the deciding structures, at 520 eV with one mean-value k-point. HSE06's adds to each of those the change from r²SCAN to HSE06 in the 96-site cell, where both relaxed the forms and the bands. HSE06 had no search of its own. The barrier has no spin polarisation. Single points at 420 eV, with the searches' k-points, then tested the lowest form and the highest saddle against r²SCAN's triplet and, if that lay under 2.5 eV above, against a start with opposite spins. Warnings about magnetism can come from those. A charged cell has a uniform background, and no correction, which would nearly cancel in a barrier. There is no zero-point, thermal, spin–orbit or added dispersion term.", "known_errors": "Against measured barriers of interstitials, r²SCAN missed 13 in covalent semiconductors, mostly silicon, by 0.11 eV on average (at worst 0.75 too low); 5 of H, Li and He in TiO₂, SnO₂ and In₂O₃ by 0.42 eV on average (at worst 1.15 too low); and 10 loosely measured ones, most in nitrides, by 0.43 eV on average (at worst 1.15 too low). HSE06 did about as well. None was of a halogen or in HfO₂, ZrO₂ or Al₂O₃, and a measured barrier can include trapping or be along a harder direction. The search can miss a lower form or path. A second one, with other random starts and twice the effort, moved 3 of 97 barriers by over 0.1 eV. VASP, on the same structures, came within 0.02 eV of 18 r²SCAN barriers of closed-shell defects in hosts with a gap, on average, and 0.11 at worst.", "doubts": ["Some of these results are doubtful; see the notes after them."], "migration_barrier_eV": {"r2SCAN": 0.27, "HSE06": 0.26}, "r2SCAN_barrier_is_for_travel": "along [0 0 1]", "directions": {"about": "These are r²SCAN's as relaxed, and those by extent count from form A. Directions and planes are in the conventional cell, and stand for their equivalents, which together may span more dimensions than one path does. All but the lowest had a lighter search, and so are upper bounds.", "r2SCAN_barriers_by_extent_of_travel_eV": {"along [0 0 1]": 0.27, "in all three dimensions": 0.72}}, "path": {"about": "Structures and energies here are r²SCAN's as relaxed, before the final single points, and energies count from form A. A letter stands for all of a form's copies by symmetry, and a hop may be taken either way. Up to five of the lowest forms are listed, with those on the path. Other atoms than those named may lie well off their sites.", "forms": {"A": {"r2SCAN_energy_eV": 0.0, "is": "Cl between the sites. Nearest to the guest are 2 O at 1.87 to 1.92 Å."}, "B": {"r2SCAN_energy_eV": 0.05, "is": "Cl between the sites. Nearest to the guest are 1 O at 1.71 Å and 1 O at 2.01 Å."}, "C": {"r2SCAN_energy_eV": 0.07, "is": "Cl 0.8 Å from a site of O, with a displaced O atom 1.7 Å from it. Nearest to the guest are 1 O at 1.67 Å."}, "D": {"r2SCAN_energy_eV": 0.27, "is": "Cl on a site of O, with a displaced O atom 2.6 Å from it. Nearest to the guest are 1 Si at 2.05 Å and 1 Hf at 2.46 Å."}, "E": {"r2SCAN_energy_eV": 0.3, "is": "Cl on a site of O, with a displaced O atom 3.3 Å from it. Nearest to the guest are 1 Si at 2.06 Å and 2 Hf at 2.45 to 2.54 Å."}}, "hops": [{"hop": 1, "between": ["A", "B"], "largest_moves": "Cl by 1.1 Å", "r2SCAN_energies_along_it_eV": [0.0, 0.04, 0.18, 0.27, 0.05], "is_the_highest": true}, {"hop": 2, "between": ["A", "B"], "largest_moves": "Cl by 1.1 Å", "r2SCAN_energies_along_it_eV": [0.0, 0.14, 0.09, 0.12, 0.05]}], "a_sequence_of_hops_that_repeats": [1, 2], "at_the_highest_saddle": "Nearest to the guest are 1 O at 1.68 Å."}, "r2SCAN_as_relaxed_by_sites_in_the_supercell_eV": {"96": 0.36, "324": 0.27, "96, for the larger cell's form and saddle": 0.36}, "structures": {"about": "The cells are the host's r²SCAN ones. The atoms are those within 4.5 Å of the guest, in Å from it, as r²SCAN relaxed them. The saddle needn't lie beside the lowest form.", "space_group": "I4_1/amd (141)", "conventional_cell_ang": [[6.582, 0.0, 0.0], [0.0, 6.582, 0.0], [0.0, 0.0, 5.971]], "supercell_ang": [[-9.872, 9.872, 8.957], [9.872, -9.872, 8.957], [9.872, 9.872, -8.957]], "lowest_form": ["Cl 0.00 0.00 0.00", "O 1.86 -0.12 0.08", "O -1.91 -0.08 -0.13", "Si 1.65 -1.51 -0.89", "Si -1.83 -1.49 0.82", "O -0.62 -1.57 1.91", "O 0.43 -1.56 -1.98", "O -0.56 2.26 1.14", "O 0.35 2.26 -1.23", "Hf 1.57 2.12 0.69", "Hf -1.77 2.12 -0.77", "O 1.55 -2.55 0.32", "O 1.49 0.74 2.53", "Hf 1.55 -1.39 2.27", "O -1.74 -2.53 -0.40", "O -1.67 0.74 -2.60", "Hf -1.73 -1.38 -2.35", "Si 1.56 2.03 -2.29", "Si -1.76 2.03 2.21", "O 2.77 2.05 -1.21", "O 1.54 0.74 -3.28", "O -1.73 0.74 3.21", "O 2.85 -1.48 -1.94", "O -2.98 2.05 1.13", "O -3.04 -1.45 1.85", "O 3.61 -1.34 1.78", "O 3.62 1.99 1.12", "O 0.34 -1.32 4.13", "Hf 1.59 -1.35 -3.82", "Hf -1.77 -1.35 3.74", "O -3.78 -1.32 -1.85", "O 1.58 3.18 2.62", "Si 1.53 1.93 3.66", "O 1.59 4.12 0.32", "O -0.52 -1.33 -4.21", "O -3.81 1.98 -1.20"], "highest_saddle": ["Cl 0.00 0.00 0.00", "O -0.81 1.43 0.35", "Hf 1.99 0.98 0.90", "O 2.06 -0.41 -1.20", "Si -2.07 1.06 -0.79", "O -0.38 -2.44 -0.23", "O 1.88 -1.18 1.24", "O -1.88 -0.22 -1.75", "O -1.65 -1.12 1.88", "O 0.46 0.92 2.66", "O 1.72 2.06 -1.03", "Si 1.74 0.87 -2.16", "Si -1.63 -2.38 0.83", "Hf 1.78 -2.44 -0.68", "Hf -1.72 0.97 2.41", "O -3.06 0.91 0.44", "O 0.44 0.88 -3.14", "O -1.87 2.22 -1.85", "O 0.47 -2.33 -2.55", "Hf -1.63 -2.37 -2.16", "O 1.71 3.00 1.26", "O -2.83 -2.36 -0.25", "Si 1.72 -2.38 2.31", "O -1.70 3.03 1.94", "O 3.91 0.93 0.44", "O 0.47 -2.34 3.35", "Hf -1.65 0.94 -3.69", "O 2.93 0.95 2.79", "O 1.70 -3.60 1.24", "O -0.42 4.19 -0.24", "Si 1.63 0.93 3.80", "O -1.63 -3.57 1.92", "O 2.90 0.99 -3.29"]}, "notes_on_the_results": {"doubts": ["The lowest form's or the saddle's largest moves, in the smaller cell and then in HSE06, add up to over 0.8 Å, so HSE06's value is less sure."]}, "warnings_in_any_run_including_those_set_aside": {"cutoff_below_recommended": "The cutoff of 420 eV is below the recommended 500 eV.", "changed_orbitals": "An atom's p, d or f electrons moved to other orbitals or atoms between two SCF runs.", "neb_end_point": "The last end point has a residual force of 0.403 eV/Å, so the barrier from this end point is underestimated.", "barrier_in_doubt": "The path is highest at an end point, so it has no barrier, to the accuracy of force_tolerance."}, "run_times": ["a first look at one charge, with several r²SCAN relaxations side by side, in our DFT code (97 atoms): 228 s on 16 vCPUs (AMD EPYC).", "a stretch of the search, which is many r²SCAN relaxations and elastic bands, in our DFT code, 2 runs (97 to 325 atoms): 5,217 to 5,946 s each on 16 vCPUs (AMD EPYC).", "r²SCAN single point, in our DFT code, 2 runs (97 atoms): 22 to 24 s each on 16 vCPUs (AMD EPYC).", "r²SCAN single point, at the higher cutoff and on the finer mesh, in our DFT code, 5 runs (325 atoms): 138 to 180 s each on 16 vCPUs (AMD EPYC).", "relaxations in r²SCAN and then in HSE06, in our DFT code, 3 runs (97 atoms): 90 to 135 s each on 16 vCPUs (AMD EPYC).", "elastic bands in r²SCAN and then in HSE06, with their ends' relaxations, in our DFT code, 2 runs (97 atoms): 448 to 654 s each on 16 vCPUs (AMD EPYC).", "HSE06 single point, in our DFT code (97 atoms): 70 s on 16 vCPUs (AMD EPYC).", "r²SCAN single points that test a closed shell against spin-polarised states, in our DFT code, 3 runs (97 to 325 atoms): 66 to 320 s each on 16 vCPUs (AMD EPYC)."]}